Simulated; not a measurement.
{"formula": "BiScSe3", "space_group": "R3m", "property": "second-order optical susceptibility", "method": {"name": "r²SCAN perturbation theory to third order, for the electrons at low frequency with the ions held, on the structure from r²SCAN+rVV10", "program": "The DFT code, with our own scripts for the figures over directions", "known_error": "In our tests on CdTe, ZnGeP₂, GaAs and ZnO, whose gaps in r²SCAN are under 1.5 eV, the largest entries were 1.2, 1.2, 1.35 and 3.2 times those measured with infrared light (ZnO's by Zu et al., arXiv:2304.14532), and a smaller entry was far rougher."}, "notes": ["The response has local fields but no excitons, and keeps r²SCAN's own gap, which is about 1.5 eV on its k-mesh, though a mesh can miss the band edges.", "d is half of χ⁽²⁾, in Voigt's notation with x along a and z along c. Symmetry, and Kleinman's at low frequency, gives the entries that aren't listed, and all change sign in the inverted crystal.", "A powder's d is Kurtz and Perry's root mean square over orientations, which ignores phase matching. The largest d is a size, without its sign.", "If spin–orbit coupling, which this response leaves out, makes the real gap narrower than r²SCAN's is without it, the electrons' response is probably larger.", "Where a cation has a lone pair, as Pb, Bi and Sn can, r²SCAN can greatly overstate the polar distortion, as it did in PbTiO₃ and Sn₂P₂S₆.", "The tests that give the known error had no compound of Bi.", "The remaining notes are on the crystal's structure and ground state.", "Without spin–orbit coupling, the gap in r²SCAN+rVV10 of a compound of Pb, Bi or Po can be far wider than the real one, as it is in PbTe and Bi₂Te₃.", "With spin–orbit coupling a gap in r²SCAN+rVV10 is usually too narrow, so it needn't be nearer the real one than the gap without."], "values": {"powder_d_pm_per_V": 72.3, "largest_d_with_pump_and_harmonic_polarised_alike_pm_per_V": 136, "light_polarised_for_that_d": "along c", "d_pm_per_V": {"d33": -136, "d22": 66.5, "d31": 26.2}, "refractive_indices_for_light_polarised": {"across c": 3.418, "along c": 2.854}, "miller_ratio_pm_per_V": 0.084}, "structure": {"cell": {"a": 3.987, "c": 28.801}, "sites": [["Sc", "3a", 0, 0, 0], ["Bi", "3a", 0, 0, 0.2025], ["Se", "3a", 0, 0, 0.3784], ["Se", "3a", 0, 0, 0.6088], ["Se", "3a", 0, 0, 0.8137]], "relaxed_in": "r²SCAN+rVV10", "starting_structure": "a guess, made by putting other elements into a structure that a learned potential had relaxed, and scaling its cell"}, "ground_state": {"method": "r²SCAN+rVV10", "program": "dft", "energy_above_hull_meV_per_atom": 42, "magnetic_order": "none"}, "notes_on_the_results": {"notes": ["Miller's ratio is the powder's d over the cube of the mean linear susceptibility. The run bounds its own numerical error at 0.09 pm/V in an entry of d."]}, "run_times": {"this_property": ["r²SCAN DFPT Raman tensors and χ⁽²⁾ with their ground state (5 atoms, 6×6×6 k-mesh, 9×9×9 k-mesh for the density and further k-points of its own for the field's response): 3.4 min on 16 vCPUs (AMD EPYC)."]}}